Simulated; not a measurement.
{"formula": "Y3Fe2Al4", "space_group": "P-1", "property": "magnetic ground state among collinear orders", "method": {"name": "r²SCAN", "program": "dft", "known_error": "On metals of V to Ni other than oxides and halides in our tests, it told rightly whether a magnet has a net moment or is an antiferromagnet in 82 of 96, made strong magnets' net moments 14% too large on average, and gave moments to 13 of 22 that have no magnetic order. Its competing phases and elements may have used any of our builds. Put on one zero, their energies agreed within 0.13 meV per atom in nine of ten, but about one magnetic run in fifty ended in another state."}, "notes": ["The moments are spins alone, and a site's is that within a sphere whose radius is about 0.4 of its atom's shortest bond.", "A label such as Y1 counts that element's sites, in the structure's order.", "Moments that are too large can reverse the polarisation's sign, as they do in iron.", "r²SCAN puts the magnetic metals Cr, Fe and Co too low in energy beside many of their compounds, so one that has been made can seem unstable, most of all where that element is among its competing phases.", "In our tests r²SCAN made most magnetic metals' net moments too large, a few by over half. A weak moment can be several times too large, and even a large one may not be real."], "caution": "Some of these results are doubtful; see the notes after them.", "structure": {"cell": {"a": 5.419, "b": 5.41, "c": 13.463, "alpha": 89.34, "beta": 89.07, "gamma": 61.02}, "sites": [["Y", "2i", 0.1665, 0.1676, 0.2064], ["Y", "2i", 0.1684, 0.1661, 0.4575], ["Y", "2i", 0.4924, 0.5007, 0.8783], ["Fe", "1a", 0, 0, 0], ["Fe", "1c", 0, 0.5, 0], ["Fe", "2i", 0.3336, 0.3345, 0.6679], ["Al", "1d", 0.5, 0, 0], ["Al", "1h", 0.5, 0.5, 0.5], ["Al", "2i", 0.1571, 0.1787, 0.8382], ["Al", "2i", 0.1675, 0.6659, 0.3325], ["Al", "2i", 0.3307, 0.8371, 0.6683]], "relaxed_in": "r²SCAN", "starting_structure": "a guess, made by putting other elements into another crystal's structure, and relaxing or resizing it with learned potentials"}, "values": {"magnetic_order": "ferromagnetic", "kind_of_order_is_decided_in_this_method": true, "net_moment_μB_per_formula_unit": 4.6, "magnetisation_T": 0.31, "site_moments_μB": {"Y1": -0.13, "Y3": -0.19, "Fe1": 2.83, "Fe2": 2.72, "Fe3": 2.8, "Al1": -0.05, "Al3": -0.04, "Al4": -0.03}, "spin_polarisation_at_fermi_level_percent": -10, "list_of_orders": [{"order": "parallel spins", "energy_meV_per_magnetic_atom": 0}, {"order": "spins opposed in none of the Fe1–Fe2 pairs at 2.71 Å, none of the Fe2–Fe3 pairs at 4.72 Å, none of the Fe1–Fe2 pairs at 4.74 Å and all of the Fe3–Fe3 pairs at 5.44 Å", "energy_meV_per_magnetic_atom": 6.6}, {"order": "spins opposed in none of the Fe1–Fe2 pairs at 2.71 Å, half of the Fe2–Fe3 pairs at 4.72 Å, none of the Fe1–Fe2 pairs at 4.74 Å and all of the Fe3–Fe3 pairs at 5.44 Å", "energy_meV_per_magnetic_atom": 7.0}, {"order": "spins opposed in all of the Fe1–Fe2 pairs at 2.71 Å, all of the Fe2–Fe3 pairs at 4.72 Å, all of the Fe1–Fe2 pairs at 4.74 Å and none of the Fe3–Fe3 pairs at 5.44 Å", "energy_meV_per_magnetic_atom": 45}]}, "ground_state": {"method": "r²SCAN", "program": "dft", "energy_above_hull_meV_per_atom": 35}, "notes_on_the_results": {"notes": ["By their coarse meshes of k-points, the list's energies can be several meV off.", "The polarisation is averaged over about 0.1 eV, and is negative since it favours the minority spin.", "This is the lowest state found from 22 collinear starts. The list's distances and energies, per Fe, are from rougher runs with fewer k-points, on the structure relaxed from parallel spins. With the two compared states relaxed and with the full k-points, the best other state (spins opposed in none of the Fe1–Fe2 pairs at 2.71 Å, half of Fe2–Fe3 at 4.72 Å, none of Fe1–Fe2 at 4.74 Å and all of Fe3–Fe3 at 5.44 Å) lies 5.3 meV per Fe higher. The list leaves out further states, from +10.4 up."]}}